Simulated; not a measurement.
{"formula": "Mg2Mo3O8", "space_group": "P6_3mc", "property": "quasiparticle band gap", "method": {"name": "G₀W₀ from r²SCAN, without phonons or spin–orbit coupling, but for the values that name the coupling", "program": "dft", "known_error": "In our tests on 47 oxides of early transition metals, G₀W₀ from r²SCAN was nearly always too wide: by 0.3 eV on average against ten band gaps, and by 1.2 against 37 edges of absorption. With Ti, V or Cr that is probably partly because our basis is incomplete."}, "notes": ["For the gap with spin–orbit coupling, each band edge is moved as the coupling moves it in r²SCAN.", "Excitons absorb light below this gap: by some tens of meV in a covalent semiconductor, by up to several tenths of an eV in an oxide, and by 1 to 4 eV where molecular ions or separate groups, such as NO₂⁻ or VO₄³⁻, hold them.", "The DFT code gives the quasiparticle levels, and our own scripts extrapolate them in plane waves and k-points and interpolate them onto a denser mesh of k-points.", "The remaining notes are on the crystal's structure and ground state.", "A U works against bonds between atoms of Mo or W, and favours moments in their place: in our tests with r²SCAN, it removed the pairs of MoO₂'s measured structure, and took the real La₂Mo₂O₇ from 9 to 67 meV per atom above the hull. This crystal has such bonds, so its energy above the hull is probably too high."], "caution": "Some of these results are doubtful; see the notes after them.", "values": {"band_gap_eV": 3.11, "gap_type": "direct, or nearly so", "valence_top_at": "M", "conduction_bottom_at": "M", "least_direct_gap_eV": 3.11, "numerical_error_eV": 0.06, "quasiparticle_weight_at_valence_top": 0.76, "quasiparticle_weight_at_conduction_bottom": 0.75, "gap_between_the_same_states_in_r²SCAN_eV": 2.01, "gap_between_the_same_states_with_bare_exchange_eV": 9.5, "band_gap_with_spin_orbit_eV": 3.11, "least_direct_gap_with_spin_orbit_eV": 3.11}, "structure": {"cell": {"a": 5.764, "c": 9.909}, "sites": [["Mg", "2b", "1/3", "2/3", 0], ["Mg", "2b", "1/3", "2/3", 0.4347], ["Mo", "6c", 0.1456, 0.8544, 0.6964], ["O", "2a", 0, 0, 0.0532], ["O", "2b", "1/3", "2/3", 0.8021], ["O", "6c", 0.1678, 0.8322, 0.3129], ["O", "6c", 0.4873, 0.5127, 0.5801]], "relaxed_in": "r²SCAN+U (U = 2.7 eV on Mo)", "starting_structure": "a measured one from the Crystallography Open Database"}, "ground_state": {"method": "r²SCAN+U", "program": "dft", "energy_above_hull_meV_per_atom": 68, "band_gap_eV": 2.5, "magnetic_order": "none"}, "notes_on_the_results": {"notes": ["G₀W₀ starts from r²SCAN without the U, whose gap on this structure is 1.99 eV.", "Other k-points, in another valley or along a flat band, lie so near an edge in energy that whether the gap is direct is too close to tell.", "On 24 k-points, with the screening and the empty bands cut off at 100 eV, G₀W₀'s gap is an unconverged 3.08 eV. Extrapolating the mesh, from 8 and 24 points, changes that by −0.03 eV. Extrapolating the basis, by runs with harder PAW files and cutoffs of up to 260 eV on a coarser mesh, and by a remainder that is fitted to higher cutoffs in small cells, changes it by +0.06 eV. The numerical error is about ±0.06 eV, mostly from the basis.", "Spin–orbit coupling changes r²SCAN's gap by under 0.02 eV."]}, "run_times": {"this_property": ["G₀W₀@r²SCAN quasiparticle energies with their ground state, 4 runs (26 atoms): from 64 s (4 k-points, 758 bands, 100 eV screening cutoff) to 5.7 min (4 k-points, 1,482 bands, 165 eV screening cutoff) on 4 vCPUs (AMD EPYC), summing to 12 min.", "G₀W₀@r²SCAN quasiparticle energies with their ground state, 2 runs (26 atoms): 9.5 min (4 k-points, 2,825 bands, 260 eV screening cutoff) and 12 min (24 k-points, 758 bands, 100 eV screening cutoff) on 16 vCPUs (AMD EPYC).", "r²SCAN+U single point with band energies, 2 runs (26 atoms, 196 k-points): 54 s (bands at 1 k-point) and 69 s (bands at 4 k-points) on 4 vCPUs (Intel Xeon).", "r²SCAN single point, 2 runs (26 atoms): 8 s (48 k-points) and 28 s (196 k-points) on 4 vCPUs (AMD EPYC).", "r²SCAN single point with band energies (26 atoms, 48 k-points, bands at 49 k-points): 27 s on 16 vCPUs (Intel Xeon).", "r²SCAN single point with band energies, 2 runs (26 atoms, 48 k-points): 21 s (bands at 18 k-points) and 24 s (bands at 3 k-points) on 4 vCPUs.", "r²SCAN+SOC single point with band energies (26 atoms, 48 k-points, with a search for the band edges): 3.7 min on 16 vCPUs (AMD EPYC).", "Together these used 7.8 vCPU-hours."]}}